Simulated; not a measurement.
{"property": "energy of a planar fault", "host": "SiC", "host_structure": "zinc-blende", "fault": "coherent twin boundary on (1 1 1)", "condition": "2×10²⁰ free electrons per cm³", "series": ["The coherent twin boundary on (1 1 1) in zinc-blende SiC, by free carriers"], "definition": "The energy is the excess over the perfect crystal, for each unit of the fault's area. The twin is a rotated one, which keeps the crystal's polarity. A negative energy means that the faulted crystal lies below the perfect one. The carriers have a uniform background of opposite charge in place of dopants, in the neutral crystal's lattice. The smearing weakens their binding, and a deep level can draw only on the carriers of this short cell.", "method": "r²SCAN, with plane waves and PAW, in a periodic cell of 56 atoms with no vacuum, and two boundaries in its 70 Å. The stacking defines the structure, so none was searched for. The atoms and the cell relaxed along the normal, keeping the threefold symmetry. The plane waves faded out smoothly about a cutoff of 390 eV, with Gaussian smearing of 0.1 eV, and energies are taken to zero width. It was relaxed on 17×17×1 k-points, and its energy is on 33×33×2. The DFT code's search for lower electronic states ran on each final structure, and included magnetic ones. HSE06, PBEsol and LDA repeated it as single points on r²SCAN's structures, at 390, 390 and 390 eV. The structures were scaled by 1.000 for PBEsol and 0.994 for LDA, which brings the pure host to that functional's own volume. HSE06 took the coarser mesh, and its energies add r²SCAN's change from that to the finer one. There is no spin–orbit coupling, and no vibration or temperature. Neighbours are listed out to 2.30 Å, or to 1.22 times the nearest one's distance if that is more.", "known_errors": "Against measured intrinsic, I2 and single Shockley faults in 20 semiconductors, the median error was 10% (6 mJ/m²) in r²SCAN, 11% in HSE06, 18% in PBEsol and 29% in LDA. r²SCAN missed by a factor of 1.7 to 4.6 in ZnO, where it was low, and in GaN, InN, BeO, ZnS and ZnSe, where it was high. Other stackings' energies weren't checked. Cells half as long again moved 14 faults' energies by 1.2 mJ/m² (0.5%) on average, and at most by 9 (2.5%). The effect of strain or of carriers hasn't been checked against measurements.", "fault_energy_mJ_per_m2": {"r2SCAN": 5.4, "HSE06": 1.3, "PBEsol": -6.5, "LDA": -5.6}, "agreement": "The methods disagree on the sign. They span 11.9, or 253% of their mean size.", "at_the_fault_r2SCAN": {"energy_for_each_cell_of_the_plane_meV": 2.8, "area_of_that_cell_ang2": 8.22, "on_the_coarser_mesh_mJ_per_m2": 5.9, "expansion_along_the_normal_ang": 0.008, "layers_by_cubic_or_hexagonal_stacking": "ccccccchccccccccccccchcccccc", "nearest_inequivalent_atoms": [{"element": "C", "height_ang": -4.09, "stacking": "cubic", "neighbours_ang": "4 Si at 1.887", "bader_charge_e": -2.89}, {"element": "Si", "height_ang": -3.47, "stacking": "cubic", "neighbours_ang": "4 C at 1.886", "bader_charge_e": 2.89}, {"element": "C", "height_ang": -1.58, "stacking": "cubic", "neighbours_ang": "4 Si at 1.888", "bader_charge_e": -2.89}, {"element": "Si", "height_ang": -0.95, "stacking": "hexagonal", "neighbours_ang": "3 C at 1.888, 1 C at 1.893", "bader_charge_e": 2.88}, {"element": "C", "height_ang": 0.95, "stacking": "hexagonal", "neighbours_ang": "3 Si at 1.886, 1 Si at 1.893", "bader_charge_e": -2.89}, {"element": "Si", "height_ang": 1.57, "stacking": "cubic", "neighbours_ang": "4 C at 1.886", "bader_charge_e": 2.9}, {"element": "C", "height_ang": 3.46, "stacking": "cubic", "neighbours_ang": "4 Si at 1.887", "bader_charge_e": -2.89}, {"element": "Si", "height_ang": 4.09, "stacking": "cubic", "neighbours_ang": "4 C at 1.887", "bader_charge_e": 2.89}]}, "perfect_crystal_r2SCAN": {"space_group": "F-43m (216)", "unstrained_cell_to_which_the_indices_refer": {"a_ang": 4.356, "b_ang": 4.356, "c_ang": 4.356, "alpha": 90.0, "beta": 90.0, "gamma": 90.0}, "bulk_modulus_at_fixed_shape_and_sites_GPa": 227, "unstrained_gap_eV": 1.72, "atoms": [{"element": "C", "neighbours_ang": "4 Si at 1.886", "bader_charge_e": -2.89}, {"element": "Si", "neighbours_ang": "4 C at 1.886", "bader_charge_e": 2.89}]}, "structure_r2SCAN": {"space_group": "P6_3mc (186)", "cell_ang": [[3.08, 0.0, 0.0], [1.54, 2.668, 0.0], [0.0, 0.0, 70.44]], "atoms_ang": ["Si 0.000 0.000 -0.007", "C 0.000 0.000 1.879", "Si 3.080 1.779 2.507", "C 3.080 1.779 4.394", "Si 1.540 0.889 5.022", "C 1.540 0.889 6.910", "Si 0.000 0.000 7.537", "C 0.000 0.000 9.425", "Si 3.080 1.779 10.052", "C 3.080 1.779 11.940", "Si 1.540 0.889 12.567", "C 1.540 0.889 14.455", "Si 0.000 0.000 15.082", "C 0.000 0.000 16.970", "Si 3.080 1.779 17.602", "C 3.080 1.779 19.495", "Si 0.000 0.000 20.122", "C 0.000 0.000 22.008", "Si 1.540 0.889 22.638", "C 1.540 0.889 24.523", "Si 3.080 1.779 25.153", "C 3.080 1.779 27.039", "Si 0.000 0.000 27.668", "C 0.000 0.000 29.554", "Si 1.540 0.889 30.183", "C 1.540 0.889 32.069", "Si 3.080 1.779 32.698", "C 3.080 1.779 34.584", "Si 0.000 0.000 35.213", "C 0.000 0.000 37.099", "Si 1.540 0.889 37.728", "C 1.540 0.889 39.615", "Si 3.080 1.779 40.242", "C 3.080 1.779 42.130", "Si 0.000 0.000 42.757", "C 0.000 0.000 44.645", "Si 1.540 0.889 45.272", "C 1.540 0.889 47.160", "Si 3.080 1.779 47.787", "C 3.080 1.779 49.676", "Si 0.000 0.000 50.302", "C 0.000 0.000 52.190", "Si 1.540 0.889 52.822", "C 1.540 0.889 54.715", "Si 0.000 0.000 55.342", "C 0.000 0.000 57.228", "Si 3.080 1.779 57.858", "C 3.080 1.779 59.744", "Si 1.540 0.889 60.373", "C 1.540 0.889 62.259", "Si 0.000 0.000 62.889", "C 0.000 0.000 64.774", "Si 3.080 1.779 65.403", "C 3.080 1.779 67.289", "Si 1.540 0.889 67.918", "C 1.540 0.889 69.804"]}, "notes_on_the_results": {"doubts": ["In HSE06 the DFT code warned of excitonic_instability. That is a numerical caution on a cell with little or no gap, and not a finding."]}, "run_times": ["r²SCAN relaxation of the perfect crystal, in the DFT code (2 atoms): 8 s on 8 vCPUs (AMD EPYC).", "r²SCAN relaxation of a fault, with single points of it and of the perfect crystal, in the DFT code (56 atoms): 821 s on 16 vCPUs (AMD EPYC).", "HSE06 single points on r²SCAN's structures, in the DFT code (56 atoms): 2,027 s on 32 vCPUs (Intel Xeon).", "PBEsol search for the perfect crystal's volume, in the DFT code (2 atoms): 3 s on 8 vCPUs (AMD EPYC).", "PBEsol single points on r²SCAN's structures, in the DFT code (56 atoms): 364 s on 32 vCPUs (AMD EPYC 9755).", "LDA search for the perfect crystal's volume, in the DFT code (2 atoms): 4 s on 8 vCPUs (AMD EPYC).", "LDA single points on r²SCAN's structures, in the DFT code (56 atoms): 619 s on 16 vCPUs (Intel Xeon 6975P-C)."]}